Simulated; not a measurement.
{"formula": "KSrNb2O6F", "space_group": "Immm", "property": "band gap under pressure", "method": {"name": "r²SCAN, from cells of slightly less and more volume with the shape and atoms relaxed, at 0 K", "program": "dft", "known_error": "In our tests of r²SCAN on nine mostly stiff crystals without moments, the gap's dE/d ln V was on average 1.0 eV from the measured one and its dE/dP 7 meV per GPa, though a soft crystal's error per GPa can be many times that."}, "notes": ["The remaining notes are on the crystal's structure and ground state.", "The gap in r²SCAN is typically 20 to 30% too narrow, by our tests."], "caution": "Some of these results are doubtful; see the notes after them.", "structure": {"cell": {"a": 3.861, "b": 7.682, "c": 22.413}, "sites": [["K", "4i", 0, 0, 0.2351], ["Sr", "2a", 0, 0, 0], ["Sr", "2d", 0.5, 0, 0.5], ["Nb", "8l", 0, 0.2529, 0.3929], ["O", "4i", 0, 0, 0.4091], ["O", "4j", 0.5, 0, 0.0794], ["O", "8l", 0, 0.248, 0.0847], ["O", "8l", 0, 0.2743, 0.3146], ["F", "4h", 0, 0.2321, 0.5]], "relaxed_in": "r²SCAN", "starting_structure": "a measured one from the Crystallography Open Database"}, "values": {"gap_slope_with_pressure_meV_per_GPa": 21.8, "gap_slope_with_log_volume_eV": -1.46, "least_direct_gap_slope_with_log_volume_eV": -0.92, "hydrostatic_bulk_modulus_GPa": 66.8}, "ground_state": {"method": "r²SCAN", "program": "dft", "energy_above_hull_meV_per_atom": 1, "band_gap_eV": 2.41, "magnetic_order": "none"}, "notes_on_the_results": {"notes": ["With 2% less and more volume (steps of 0.02 in ln V), and the shape and atoms relaxed, the pressure changes by +1.38 and −1.29 GPa, which is a bulk modulus of 66.8 GPa. Each 1% of volume changes a by 0.14%, b by 0.12% and c by 0.74%.", "The r²SCAN gap changes by +30 meV when squeezed and by −28 meV when stretched, so dE/d ln V is −1.46 eV and dE/dP is 21.8 meV per GPa.", "The least direct gap changes by +17 meV when squeezed and by −19 meV when stretched, so its dE/d ln V is −0.92 eV and its dE/dP is 13.8 meV per GPa.", "A slope of under 1 eV in the volume is within the method's error, so even its sign is unsure."]}, "run_times": {"this_property": ["r²SCAN relaxation in a fixed cell, 6 runs (22 atoms, 120 k-points): from 17 s (2 steps) to 28 s (6 steps) on 16 vCPUs (AMD EPYC), summing to 2.2 min.", "r²SCAN single point with band energies, 3 runs (22 atoms, 36 k-points, bands at 32 k-points): 9 to 10 s each on 16 vCPUs (AMD EPYC), summing to 28 s.", "Together these used 42 vCPU-minutes."]}}